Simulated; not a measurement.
{"formula": "Sr2Ag4Sb3As", "space_group": "P-4m2", "property": "orbital make-up of the electronic states", "method": {"name": "r²SCAN+rVV10, with Löwdin's projections of the states", "program": "our DFT code", "known_error": "In our tests on 61 crystals, our DFT code and VASP agreed within 0.05 eV on a centre and 1 point on a share nine times in ten, but another choice of orbitals often changes a share by 10 to 60% of itself, and typically moves a centre by 0.1 eV, or by 0.3 for an early metal's d and 0.7 for a metal's p."}, "notes": ["Our DFT code projects the states on free atoms' orbitals, made orthogonal by Löwdin's method, and our own script averages over energy, so counts and shares are approximate.", "A shell's centre is the mean energy of the middle 80% of its filled states, over all its element's atoms, and its marks are the means around their 10% and 90% points. Its count includes its share of the bonds, so a formally empty shell has one too.", "Energies are from the Fermi level, and states are counted down to −12 eV, or −17 for Sb 5s, Sb 5p, As 4s and As 4p. A shell may have gaps between its marks, so its centre is a mean and needn't be a level. Weight in a distant band can pull a mark far out, and the centre too.", "Densities of states are of both spins, and are converged to about 5%, except beside narrow peaks and in dips. Those at the Fermi level are averaged over about 0.1 eV, so beside a steep edge they take in its tail.", "The rest of the states lies in shells that aren't named, such as most elements' outer s, or in no orbital, as between the atoms. Most metals' empty p shells aren't projected on, so their neighbours' counts and shares take in part of that weight.", "The empty d shell of Sr is projected on for the shares, and not for the counts.", "The d shell of Sr is wide enough to take in part of the neighbours' states, so its weight at the Fermi level can be too high.", "These states are calculated without spin–orbit coupling, which would split Sb 5p."], "values": {"filled_shells": {"Ag 4d": {"electrons_per_atom": 9.8, "centre_eV": -5.06, "lower_mark_eV": -5.8, "upper_mark_eV": -3.7}, "Sb 5s": {"electrons_per_atom": 1.7, "centre_eV": -9.52, "lower_mark_eV": -10.5, "upper_mark_eV": -4.1}, "Sb 5p": {"electrons_per_atom": 4.2, "centre_eV": -2.78, "lower_mark_eV": -5.7, "upper_mark_eV": -0.6}, "As 4s": {"electrons_per_atom": 1.9, "centre_eV": -10.73, "lower_mark_eV": -12.2, "upper_mark_eV": -4.2}, "As 4p": {"electrons_per_atom": 3.9, "centre_eV": -3.07, "lower_mark_eV": -6.3, "upper_mark_eV": -0.7}}, "states_at_the_fermi_level_per_eV_per_atom": 0.3, "mean_states_per_eV_per_atom_in_ranges_from_the_fermi_level": {"−1.5 to 0 eV": 0.43, "−0.3 to 0 eV": 0.32, "0 to 0.3 eV": 0.25, "0 to 1.5 eV": 0.15}, "shares_at_the_fermi_level_percent": {"Sb 5p": 50, "As 4p": 17, "Sr 4d": 12, "Ag 4d": 12, "Sb 5s": 2, "As 4s": 2, "the rest": 5}, "states_at_the_fermi_level_per_eV_per_atom_of_its_element": {"Sr 4d": 0.18, "Ag 4d": 0.091, "Sb 5s": 0.023, "Sb 5p": 0.5, "As 4s": 0.047, "As 4p": 0.51}}, "structure": {"cell": {"a": 4.596, "c": 11.722}, "sites": [["Sr", "2g", 0, 0.5, 0.2507], ["Ag", "1a", 0, 0, 0], ["Ag", "1b", 0.5, 0.5, 0], ["Ag", "2g", 0, 0.5, 0.6321], ["Sb", "1c", 0.5, 0.5, 0.5], ["Sb", "2g", 0, 0.5, 0.8603], ["As", "1d", 0, 0, 0.5]], "relaxed_in": "r²SCAN+rVV10", "starting_structure": "a calculated one from the Alexandria database"}, "ground_state": {"method": "r²SCAN+rVV10", "program": "our DFT code", "energy_above_hull_meV_per_atom": 54, "magnetic_order": "none"}, "notes_on_the_results": {"notes": ["Within 1.5 eV of the Fermi level the density of states, per eV and atom and averaged over about 0.1 eV, is highest (0.62) at the lower end of that range. Within 1.5 eV of the Fermi level it is lowest (0.099) at +0.90 eV."]}, "run_times": {"this_property": ["Our DFT code, r²SCAN+rVV10 single point with density of states, 2 runs (10 atoms, 192 k-points, 1,176-point k-mesh for the density of states): 48 to 51 s each on 16 vCPUs (AMD EPYC).", "Of these, the runs added for the analysis of the shells (methods run: r²SCAN+rVV10) used 14 vCPU-minutes.", "Of these, the runs added for the analysis of the Fermi level (methods run: r²SCAN+rVV10) used 13 vCPU-minutes.", "A calculation may also rest on runs that weren't added for it."]}}